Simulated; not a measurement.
{"formula": "C14H14CdN4O4", "space_group": "Iba2", "property": "effective masses", "method": {"name": "r²SCAN+rVV10 without spin–orbit coupling or phonons, as the bare bands' conductivity masses, averaged over each edge's carriers at 300 K", "program": "The DFT code and BoltzTraP2 26.3.1"}, "notes": ["A carrier's mass is the harmonic mean over directions.", "The distance to the next band is the least at one k-point, among the states within 0.1 eV of the edge.", "Coordinates of k are in the reciprocal axes of the conventional cell.", "The remaining notes are on the crystal's structure and ground state.", "The gap in r²SCAN+rVV10 is typically 20 to 30% too narrow, by our tests."], "caution": "Some of these results are doubtful; see the notes after them.", "values": {"electron_mass_mₑ": 7.0, "electron_masses_by_direction_mₑ": {"along c": 5.6, "along b": 6.2, "along a": 11}, "electron_density_of_states_mass_mₑ": 8.1, "effective_density_of_conduction_states_at_300_K_per_cm3": 5.8e+20, "conduction_bottom_at": "zone-boundary point k = (0.5, 0.5, 0)", "distance_to_the_next_conduction_band_eV": 0.0, "hole_mass_mₑ": 3.5, "hole_masses_by_direction_mₑ": {"along b": 1.3, "along a": 14, "along c": 29}, "hole_density_of_states_mass_mₑ": 6.9, "effective_density_of_valence_states_at_300_K_per_cm3": 4.5e+20, "valence_top_at": "Γ", "distance_to_the_next_valence_band_eV": 0.0}, "structure": {"cell": {"a": 11.687, "b": 17.653, "c": 6.847}, "sites": [["Cd", "4a", 0, 0, 0.0062], ["C", "8c", 0.0399, 0.2803, 0.0399], ["C", "8c", 0.0537, 0.3578, 0.0378], ["C", "8c", 0.0985, 0.1513, 0.1225], ["C", "8c", 0.122, 0.2328, 0.125], ["C", "8c", 0.1503, 0.3914, 0.1242], ["C", "8c", 0.2206, 0.2656, 0.2042], ["C", "8c", 0.2349, 0.3435, 0.2041], ["O", "8c", 0.0244, 0.1251, 0.0072], ["O", "8c", 0.128, 0.0305, 0.2576], ["N", "8c", 0.1571, 0.1056, 0.2419], ["N", "8c", 0.1601, 0.4686, 0.1359], ["H", "8c", -0.0112, 0.3933, 0.9712], ["H", "8c", 0.0357, 0.2551, 0.476], ["H", "8c", 0.1195, 0.4984, 0.0309], ["H", "8c", 0.1982, 0.1271, 0.3599], ["H", "8c", 0.1875, 0.1318, 0.7638], ["H", "8c", 0.2383, 0.4897, 0.1752], ["H", "8c", 0.2112, 0.2694, 0.7627]], "relaxed_in": "r²SCAN+rVV10", "starting_structure": "a measured one from the Crystallography Open Database"}, "ground_state": {"method": "r²SCAN+rVV10", "program": "dft", "energy_above_hull_meV_per_atom": 239, "magnetic_order": "none"}, "notes_on_the_results": {"notes": ["HSE06 puts the conduction bottom near k = (0, 0, 0.5), so the electrons' masses may differ from these."], "on_the_method": {"known_error": "We have no test on bands as narrow as its electrons' and holes', whose masses depend strongly on the functional, and whose real carriers often hop as small polarons."}}, "run_times": {"this_property": ["r²SCAN+rVV10 single point with band energies, 6 runs (74 atoms, 16 k-points): from 21 s (bands at 17 k-points) to 5.0 min (bands at 320 k-points) on 16 vCPUs (AMD EPYC), summing to 17 min.", "BoltzTraP2, band interpolation and Boltzmann transport (74 atoms, 10 bands, 526 irreducible k-points): 10 s on 4 vCPUs (Intel Xeon).", "Together these used 4.5 vCPU-hours."]}}